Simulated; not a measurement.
{"formula": "La2Rh2Zn3", "space_group": "C2/m", "property": "electric field gradients and quadrupole couplings", "method": {"name": "r²SCAN", "program": "dft", "known_error": "In our tests on 74 crystals, 83 quadrupole couplings of various elements lay typically 10% from the measured ones, and within 25% four times in five, though small ones can be far off."}, "notes": ["The gradients are for atoms at rest. Vzz is the tensor's principal value of largest size. A coupling is the size of eQVzz/h, for the isotope's tabulated quadrupole moment Q (Stone, IAEA, INDC(NDS)-0833, 2021). A site's number counts its element's sites in the structure's order."], "caution": "Some of these results are doubtful; see the notes after them.", "values": {"sites": {"La": {"Vzz_1e21_V_per_m2": -5.95, "asymmetry": 0.24, "Vzz_axis": "towards a neighbouring Zn", "isotope": "139La", "quadrupole_coupling_size_MHz": 29.7, "highest_NQR_line_MHz": 6.32}, "Rh": {"Vzz_1e21_V_per_m2": 16.1, "asymmetry": 0.67}, "Zn1": {"Vzz_1e21_V_per_m2": 10.1, "asymmetry": 0.48, "isotope": "67Zn", "quadrupole_coupling_size_MHz": 29.8, "highest_NQR_line_MHz": 8.57}, "Zn2": {"Vzz_1e21_V_per_m2": -3.74, "asymmetry": 0.95, "isotope": "67Zn", "quadrupole_coupling_size_MHz": 11.0, "highest_NQR_line_MHz": 2.94}}}, "structure": {"cell": {"a": 9.937, "b": 4.081, "c": 7.572, "beta": 113.38}, "sites": [["La", "4i", 0.3608, 0, 0.2403], ["Rh", "4i", 0.3729, 0, 0.8019], ["Zn", "2a", 0, 0, 0], ["Zn", "4i", 0.1487, 0, 0.4449]], "relaxed_in": "r²SCAN", "starting_structure": "a calculated one from the Alexandria database"}, "ground_state": {"method": "r²SCAN", "program": "dft", "energy_above_hull_meV_per_atom": 26, "magnetic_order": "none"}, "notes_on_the_results": {"notes": ["At Rh, Zn1 and Zn2, a coarser mesh of k-points may change the gradient by up to a quarter, or by 0.04 × 10²¹ V/m² where it is small.", "Where the asymmetry is near 1, Vzz's sign and axis say little."]}, "run_times": {"this_property": ["r²SCAN single point with electric field gradients, 2 runs (7 atoms): 20 s (1,470 k-points) and 37 s (3,159 k-points) on 16 vCPUs (AMD EPYC)."]}}